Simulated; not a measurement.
{"subject": "InGaZnO₄ with Ce on 25% of the Zn sites (3.1×10²¹ cm⁻³)", "series": ["Dopants on 25% of the Zn sites of InGaZnO₄ (3.1×10²¹ cm⁻³)", "Ce on Zn in InGaZnO₄"], "host": {"name": "InGaZnO₄", "space_group": "R3m", "conventional_vectors_ang": {"a": [-1.655, 2.867, 0.0], "b": [3.311, 0.0, 0.0], "c": [0.0, 0.0, -25.765]}, "about": "Its lattice was relaxed beforehand in our DFT code, with r²SCAN. It's a crystal with its Ga and Zn in separate layers. Real IGZO has those mixed, and in transistors is mostly amorphous.", "conduction_edge_at": "Γ", "valence_edge_at": "0.33 of the way from Γ to Z"}, "cell": {"about": "One neutral dopant in a periodic cell with the undoped lattice, so the dopants form an ordered array, all of them substitutional, with no pairs, clusters or compensating defects. It doesn't show whether so much can be dissolved, or how much of it would be active in a real sample. In particular, one neutral dopant can't form a negative DX centre by taking another's electron.", "formula": "Zn3In4Ga4O16Ce", "nearest_dopants_apart_ang": 6.6, "vectors_ang": [[-3.311, 5.734, 0.0], [6.621, 0.0, 0.0], [0.0, -3.823, -8.588]]}, "structure": {"method": "r²SCAN in VASP 6.6.1 (our patched build), on a k-mesh of 4×4×4, shifted off Γ, with our own optimiser. PBEsol first relaxed 6 starts with no symmetry in a cell of 63 atoms: the dopant on its site, with its neighbours moved out or in, with a bond broken in either of two ways, and shaken. r²SCAN then relaxed the lowest few there, each with the symmetry that it nearly had, and the best once more with no symmetry and a bond stretched. That search was repeated in a cell of 28 atoms, where free electrons cost more, and its best form, if new, was tried too. The lowest, and up to five others that might be lower at this concentration, were then relaxed in this cell. A form with less symmetry is taken only if it's lower by about 0.03 eV. In r²SCAN, a dopant whose valence differs from the replaced atom's began with a moment, and unless one is given lost it, or was lower without it. A hybrid's own relaxation, which wasn't run, might trap a carrier that this leaves free.", "known_error": "The search can miss a lower form for a dopant with two or more spare electrons. ", "site": "Zn site, beside 4 O", "point_group": "1", "keeps_the_site's_symmetry": false, "dopant's_move_ang": 0.08, "bonds_ang": ["O 2.178", "O 2.215", "O 2.216", "O 2.221"], "moment_bohr_magnetons": 1.05, "the_replaced_atom's_bonds_ang": ["O 1.969", "O 1.993", "O 1.993", "O 1.993"], "atoms_near_the_dopant_ang": ["Ce 0.000 0.000 0.000", "O -0.007 -0.009 -2.178", "O 1.807 -1.050 0.733", "O -1.811 -1.047 0.732", "O -0.005 2.099 0.728", "O -0.004 0.003 2.497", "Zn 1.639 -2.869 0.048", "Ga 1.667 -0.971 2.687", "Zn 3.308 -0.005 0.051", "Zn -1.650 -2.867 0.049", "Ga -0.005 1.934 2.685"], "other_forms": [{"energy_over_it_eV": 0.07, "site": "Zn site, beside 4 O", "point_group": "3m", "keeps_the_site's_symmetry": true, "dopant's_move_ang": 0.09, "bonds_ang": ["O 2.176", "O 2.214", "O 2.214", "O 2.214"], "moment_bohr_magnetons": 1.03}], "notes": ["Another site or form lies close, and the other methods might prefer it."]}, "lattice_strain": {"method": "r²SCAN in VASP 6.6.1 (our patched build): the doped cell's stress, less the undoped cell's and corrected for the plane waves' cutoff and the forces left on its atoms, over the host's stiffness. This is the strain that would free the cell, to first order, averaged over the dopant's orientations. It includes the free carriers' own effect. The bands below are at the undoped lattice, and the gap's further change is the undoped host's under this strain, in r²SCAN.", "known_error": "Against measured lattices, for 17 dopants in Si, Ge, diamond, GaAs, GaSb and two oxides, the median error in the strain over the dopants' density was 0.25 Å³, or 9%, with every sign right, which passed our check. In those oxides, Nb's in SrTiO₃ was 1% too large, and Sn's in In₂O₃ 37% too small. It has no layered host.", "mean_linear_strain_percent": 1.908, "by_axis_percent": {"across c": 1.07, "along c": 3.583}, "linear_strain_over_the_dopants'_density_ang3": 6.22, "gap's_further_change_eV": -0.263}, "bands": {"method": "Each method is a self-consistent run in VASP 6.6.1 (our patched build) on the structure above, with a Gaussian smearing of 0.08 eV and no spin–orbit coupling. Our own script unfolds its orbitals by projecting them on the host's Bloch states. A doped cell's band edge is where most of the weight of the host's edge state has gone, so the dopant's own states may lie in the gap beyond it. Where the dopant splits degenerate states, an edge or valley is the mean of those that fold onto one k-point of the cell. Changes are from the same cell with no dopant, and an edge's own shift is against the mean potential at the cores of the host's atoms beyond the dopant's neighbours. A share on an atom is that of the weight within all the atoms' spheres. Carriers count as free where over half of their orbital (or 35%, if that gives a whole number of them) lies on the host's few states nearest the edge, or nearly all on its nearest dozen, and the edge itself holds some. Two filled orbitals that share one such state evenly count as one. The plane waves reach 430 eV, with the PAW files Ce_GW, Ga_d_GW, In_d_GW, O_GW and Zn_GW. The undoped host's Fermi surface for that many carriers comes from fine k-meshes of its primitive cell, in the same method, at 0 K, and gives the rigid bands' values. The unfolded band's shift and slope at 2 pairs of k-points then give the values with the dopant, and those with the same carriers in a uniform background in its place. Those points lie away from the array's Bragg planes, on HSE06's surface for the nearest of 0.5, 1, 2 or 3 carriers in the cell. An ordered array also slows an orbital just by mixing in the host's states that it folds nearby, as a random alloy wouldn't. So the slope is divided by that which the same mixture of up to 14 of the nearest would have in the rigid bands. The Fermi level and the edges keep the array's repulsion between those states, except among nearly level ones, whose mean is taken. The optical mass is ne²/ε₀ωp², with ωp unscreened, so a measured plasma edge lies lower by about √ε∞. It has no enhancement by phonons. None of these functionals has the carriers' dynamical screening, which narrows a real doped crystal's gap, and only the hybrid has part of their exchange. The absorption edge is the lowest vertical transition that the carriers don't block, whether or not it's allowed, with no excitons or band tails. The band that holds no carriers is taken to shift as its edge does. The array folds host states near the conduction edge onto each other, and the dopant's self-consistent potential mixes them. The scattering potential is the root-mean-square matrix element between those that first become nearly level, about 2.69 eV from the edge and 1.12 Å⁻¹ apart, times the cell's volume. Where a second band is nearly level at the same wavevector, the mean includes the element with it too, which may be zero by symmetry. In the Born approximation the rate of scattering between them goes as its square. It isn't a mobility, and says nothing of scattering between other states. It's left out where the dopant mixes them strongly with further levels. Levels are from the doped cell's valence edge, and their ranges are over the k-points that were run. The dopant's own are the states with over a quarter of their weight on it, within the energies that were looked at. For these levels, an edge that isn't well defined is taken as the undoped cell's, aligned by the potential at the cores, or, in a cell with no free carriers or partly filled band, as its lowest empty level, if that is higher.", "known_error": "The masses missed our check against measured plasma energies: for 10 pairs of host and dopant, HSE06's median error was 32%, and the meta-GGAs' 19 to 34%. In HSE06, Mo in In₂O₃ got no mass, and counts as a miss. P in Ge was within 1%, Sn in In₂O₃ about 10% too light, C in GaAs 45% too heavy, and Nb in SrTiO₃ 65% too light. Two labs' masses for Al in ZnO themselves differ by a factor of 1.8. The rise of the absorption edge, or of the Fermi level over the valence edge, missed our check: for 10 donors in oxides and GaN, HSE06's was always above the measured one, by a median of 0.24 eV, or 82%, and the meta-GGAs' by 0.23 to 0.29 eV. It had the right order in 39 of the 41 pairs of one lab's samples that differ by over 0.05 eV. The gap's narrowing by carriers missed our check: for Si in β-Ga₂O₃ and Zn in GaAs, HSE06 gave only about 12% of that inferred from measurements, and the meta-GGAs about 5%. Which of a dopant's carriers are bound, and its own levels, weren't checked against measurements, and one dopant in a cell can't be a mixture of charge states. Mo on 6.25% of In₂O₃'s In sites has no free electrons here in HSE06, though measured Mo-doped films have 2 to 5×10²⁰ cm⁻³. In our tests on F in ZnO and Al in Si, a cutoff of 620 eV with finer grids moved the meta-GGAs' change of gap, Fermi level and mass by at most 1%. For Al in 54 atoms of Si, a finer k-mesh moved HSE06's by 3%, 1% and under 1%. The array's shape matters. For 147 dopants in two shapes of cell, scaled to one concentration, r²SCAN's change of gap differed by a median of 0.012 eV (28% of it), and for one in ten by over 0.04 eV, or more than its own size. Between two shapes of cell, for 120 donors and acceptors in r²SCAN, the dopant's effect on the Fermi level differed by a median of 0.006 eV (2% of its depth), and for one in ten by over 0.04 eV (9%). Its effect on the mass differed by under 4% of the mass for nine in ten. ", "HSE06, a screened hybrid": {"k_mesh": "3×3×3, through Γ", "spin": "It was started with a moment, and the array's moments are all parallel. An edge's level is the two spins' mean.", "outcome": "Each dopant gives 1 free electron to the host's conduction band, or 3.1×10²¹ cm⁻³.", "moment_bohr_magnetons": {"cell": 1.04, "in_the_dopant's_sphere": 0.92, "in_its_neighbours'": -0.02}, "undoped_gap_eV": 2.996, "conduction_edge": {"shift_eV": -0.214, "weight_kept_percent": 62, "on_the_dopant_percent": 19.0, "split_in_the_majority_spin_between": [{"shift_eV": -0.41, "weight_percent": 26}, {"shift_eV": -0.208, "weight_percent": 62}], "minority_spin_over_majority_eV": -0.013}, "valence_edge": {"note": "It isn't well defined, since the dopant spreads its weight over levels that lie well apart.", "split_in_the_majority_spin_between": [{"shift_eV": -1.171, "weight_percent": 11}, {"shift_eV": -0.913, "weight_percent": 25}, {"shift_eV": -0.656, "weight_percent": 10}, {"shift_eV": -0.38, "weight_percent": 22}]}, "free_electrons": {"with_the_dopant": {"fermi_level_above_the_conduction_edge_eV": 1.965, "optical_mass_in_electron_masses": 0.626, "unscreened_plasma_energy_eV": 2.6}, "undoped_in_a_uniform_background": {"gap_change_eV": -0.244, "fermi_level_above_the_conduction_edge_eV": 2.116, "absorption_edge's_rise_eV": 1.874, "optical_mass_in_electron_masses": 0.607, "unscreened_plasma_energy_eV": 2.64}, "undoped_with_rigid_bands": {"fermi_level_above_the_conduction_edge_eV": 2.006, "absorption_edge's_rise_eV": 2.008, "optical_mass_in_electron_masses": 0.634, "optical_mass_by_axis": {"across c": 0.532}, "unscreened_plasma_energy_eV": 2.58, "states_at_the_fermi_level_per_eV_cm3": 3.2e+21}}, "band_at_the_fermi_surface": {"slope_over_the_undoped_band's": 1.01, "at_each_pair_of_k_points": [1.01, 1.01], "with_only_the_seven_nearest_put_down_to_the_array": 0.99, "with_the_array's_own_slowing": 0.97, "weight_kept_percent": 85, "on_the_dopant_percent": 5.2, "mostly_in_its_shell": "f", "on_the_replaced_atom_when_undoped_percent": 2.0}, "scattering_potential_for_electrons_eV_ang3": 52.0, "impurity_bands_in_the_gap": [{"spin": "majority", "mean_eV": 2.63, "range_eV": [2.59, 2.64], "filled_percent": 100, "on_the_dopant_percent": 98, "on_its_neighbours_percent": 1, "can_hold_electrons": 1}], "dopant's_own_levels": [{"shell": "f", "lies": "in the gap", "spin": "majority", "mean_eV": 2.63, "range_eV": [2.59, 2.79], "filled_percent": 100, "on_the_dopant_percent": 97}], "energies_looked_at_eV": [-1.5, 6.3]}, "r²SCAN, a meta-GGA": {"k_mesh": "6×6×6, shifted off Γ", "spin": "It was started with a moment, and the array's moments are all parallel. An edge's level is the two spins' mean.", "outcome": "Each dopant gives 1 free electron to the host's conduction band, or 3.1×10²¹ cm⁻³.", "moment_bohr_magnetons": {"cell": 1.01, "in_the_dopant's_sphere": 0.87, "in_its_neighbours'": -0.03}, "undoped_gap_eV": 1.748, "conduction_edge": {"shift_eV": 0.041, "weight_kept_percent": 86, "on_the_dopant_percent": 2.9, "minority_spin_over_majority_eV": 0.028}, "valence_edge": {"note": "It isn't well defined, since the dopant spreads its weight over levels that lie well apart.", "split_in_the_majority_spin_between": [{"shift_eV": -1.02, "weight_percent": 9}, {"shift_eV": -0.884, "weight_percent": 18}, {"shift_eV": -0.497, "weight_percent": 39}]}, "free_electrons": {"with_the_dopant": {"fermi_level_above_the_conduction_edge_eV": 1.839, "optical_mass_in_electron_masses": 0.759, "unscreened_plasma_energy_eV": 2.36}, "undoped_in_a_uniform_background": {"gap_change_eV": -0.003, "fermi_level_above_the_conduction_edge_eV": 1.997, "absorption_edge's_rise_eV": 1.996, "optical_mass_in_electron_masses": 0.653, "unscreened_plasma_energy_eV": 2.55}, "undoped_with_rigid_bands": {"fermi_level_above_the_conduction_edge_eV": 1.979, "absorption_edge's_rise_eV": 1.981, "optical_mass_in_electron_masses": 0.655, "optical_mass_by_axis": {"across c": 0.56}, "unscreened_plasma_energy_eV": 2.54, "states_at_the_fermi_level_per_eV_cm3": 3.4e+21}}, "band_at_the_fermi_surface": {"slope_over_the_undoped_band's": 0.87, "at_each_pair_of_k_points": [0.85, 0.87], "with_only_the_seven_nearest_put_down_to_the_array": 0.84, "with_the_array's_own_slowing": 0.82, "weight_kept_percent": 70, "on_the_dopant_percent": 20.0, "mostly_in_its_shell": "f", "on_the_replaced_atom_when_undoped_percent": 1.9}, "dopant's_own_levels": [{"shell": "f", "lies": "in the conduction band", "spin": "majority", "mean_eV": 3.48, "range_eV": [3.12, 4.18], "filled_percent": 78, "on_the_dopant_percent": 83}, {"shell": "f", "lies": "in the conduction band", "spin": "majority", "mean_eV": 4.89, "range_eV": [3.95, 6.3], "filled_percent": 0, "on_the_dopant_percent": 81}], "energies_looked_at_eV": [-1.6, 5.3], "notes": ["The mass with the dopant is rough, and may change much with the cell, since the band keeps only 57% of its weight at the sampled k-points."]}, "TASK, a meta-GGA made for band gaps": {"k_mesh": "6×6×6, shifted off Γ", "spin": "It was started with a moment, and the array's moments are all parallel. An edge's level is the two spins' mean.", "outcome": "Each dopant gives 1 free electron to the host's conduction band, or 3.1×10²¹ cm⁻³.", "moment_bohr_magnetons": {"cell": 1.07, "in_the_dopant's_sphere": 0.94, "in_its_neighbours'": -0.05}, "undoped_gap_eV": 2.669, "conduction_edge": {"shift_eV": -0.066, "weight_kept_percent": 86, "on_the_dopant_percent": 3.6, "minority_spin_over_majority_eV": 0.083}, "valence_edge": {"note": "It isn't well defined, since the dopant spreads its weight over levels that lie well apart.", "split_in_the_minority_spin_between": [{"shift_eV": -0.966, "weight_percent": 17}, {"shift_eV": -0.558, "weight_percent": 47}]}, "free_electrons": {"undoped_in_a_uniform_background": {"gap_change_eV": -0.074, "fermi_level_above_the_conduction_edge_eV": 1.933, "absorption_edge's_rise_eV": 1.862, "optical_mass_in_electron_masses": 0.646, "unscreened_plasma_energy_eV": 2.56}, "undoped_with_rigid_bands": {"fermi_level_above_the_conduction_edge_eV": 1.899, "absorption_edge's_rise_eV": 1.901, "optical_mass_in_electron_masses": 0.652, "optical_mass_by_axis": {"across c": 0.548}, "unscreened_plasma_energy_eV": 2.55, "states_at_the_fermi_level_per_eV_cm3": 3.3e+21}}, "dopant's_own_levels": [{"shell": "f", "lies": "in the conduction band", "spin": "majority", "mean_eV": 4.18, "range_eV": [3.79, 4.73], "filled_percent": 75, "on_the_dopant_percent": 83}, {"shell": "f", "lies": "in the conduction band", "spin": "majority", "mean_eV": 5.23, "range_eV": [4.49, 6.08], "filled_percent": 0, "on_the_dopant_percent": 89}, {"shell": "f", "lies": "in the conduction band", "spin": "minority", "mean_eV": 6.02, "range_eV": [5.16, 7.4], "filled_percent": 0, "on_the_dopant_percent": 80}], "energies_looked_at_eV": [-1.7, 6.1], "notes": ["We couldn't follow the unfolded band at the sampled k-points, where the dopant mixes strongly with it or another band crosses it, so it's given no Fermi level or mass."]}, "LAK, a meta-GGA made for gaps and bonding": {"k_mesh": "6×6×6, shifted off Γ", "spin": "It was started with a moment, and the array's moments are all parallel. An edge's level is the two spins' mean.", "outcome": "Each dopant gives 1 free electron to the host's conduction band, or 3.1×10²¹ cm⁻³.", "moment_bohr_magnetons": {"cell": 1.04, "in_the_dopant's_sphere": 0.99, "in_its_neighbours'": -0.03}, "undoped_gap_eV": 1.981, "conduction_edge": {"shift_eV": 0.074, "weight_kept_percent": 86, "on_the_dopant_percent": 3.1, "minority_spin_over_majority_eV": 0.035}, "valence_edge": {"note": "It isn't well defined, since the dopant spreads its weight over levels that lie well apart.", "split_in_the_minority_spin_between": [{"shift_eV": -1.061, "weight_percent": 7}, {"shift_eV": -0.909, "weight_percent": 18}, {"shift_eV": -0.52, "weight_percent": 42}]}, "free_electrons": {"with_the_dopant": {"fermi_level_above_the_conduction_edge_eV": 1.793, "optical_mass_in_electron_masses": 0.719, "unscreened_plasma_energy_eV": 2.43}, "undoped_in_a_uniform_background": {"gap_change_eV": 0.034, "fermi_level_above_the_conduction_edge_eV": 1.961, "absorption_edge's_rise_eV": 1.998, "optical_mass_in_electron_masses": 0.641, "unscreened_plasma_energy_eV": 2.57}, "undoped_with_rigid_bands": {"fermi_level_above_the_conduction_edge_eV": 1.952, "absorption_edge's_rise_eV": 1.954, "optical_mass_in_electron_masses": 0.642, "optical_mass_by_axis": {"across c": 0.554}, "unscreened_plasma_energy_eV": 2.57, "states_at_the_fermi_level_per_eV_cm3": 3.4e+21}}, "band_at_the_fermi_surface": {"slope_over_the_undoped_band's": 0.9, "at_each_pair_of_k_points": [0.89, 0.9], "with_only_the_seven_nearest_put_down_to_the_array": 0.87, "with_the_array's_own_slowing": 0.85, "weight_kept_percent": 74, "on_the_dopant_percent": 16.0, "mostly_in_its_shell": "f", "on_the_replaced_atom_when_undoped_percent": 2.0}, "dopant's_own_levels": [{"shell": "f", "lies": "in the conduction band", "spin": "majority", "mean_eV": 3.5, "range_eV": [3.1, 4.38], "filled_percent": 79, "on_the_dopant_percent": 82}, {"shell": "f", "lies": "in the conduction band", "spin": "majority", "mean_eV": 5.25, "range_eV": [4.16, 7.19], "filled_percent": 0, "on_the_dopant_percent": 79}], "energies_looked_at_eV": [-1.7, 5.6], "notes": ["The mass with the dopant is rough, and may change much with the cell, since the band keeps only 65% of its weight at the sampled k-points."]}}, "run_times": ["PBEsol relaxation of a doped cell in VASP, 12 runs (28 to 63 atoms): 180 to 1,958 s each on 8 vCPUs (AMD EPYC, Intel Xeon).", "r²SCAN relaxation of a doped cell in VASP, 12 runs (28 to 63 atoms): 1,335 to 11,139 s each on 32 vCPUs (AMD EPYC, Intel Xeon).", "r²SCAN relaxation of a doped cell in VASP, 5 runs (28 atoms): 1,076 to 7,812 s each on 16 vCPUs (AMD EPYC, Intel Xeon).", "r²SCAN stress of the doped cell in VASP (28 atoms): 5,186 s on 32 vCPUs (AMD EPYC).", "r²SCAN stress of the undoped cell in VASP (28 atoms): 1,023 s on 16 vCPUs (AMD EPYC).", "r²SCAN bands of the doped cell in VASP (28 atoms): 3,012 s on 32 vCPUs (AMD EPYC).", "r²SCAN bands of the undoped cell in VASP (28 atoms): 681 s on 16 vCPUs (AMD EPYC).", "r²SCAN bands of the undoped cell with carriers in a uniform background in VASP (28 atoms): 618 s on 16 vCPUs (AMD EPYC).", "TASK bands of the doped cell in VASP (28 atoms): 4,208 s on 32 vCPUs (AMD EPYC).", "TASK bands of the undoped cell in VASP (28 atoms): 800 s on 16 vCPUs (Intel Xeon).", "TASK bands of the undoped cell with carriers in a uniform background in VASP (28 atoms): 610 s on 16 vCPUs (AMD EPYC).", "LAK bands of the doped cell in VASP (28 atoms): 2,776 s on 32 vCPUs (AMD EPYC).", "LAK bands of the undoped cell in VASP (28 atoms): 643 s on 16 vCPUs (AMD EPYC).", "LAK bands of the undoped cell with carriers in a uniform background in VASP (28 atoms): 654 s on 16 vCPUs (AMD EPYC).", "HSE06 bands of the doped cell in VASP (28 atoms): 18,637 s on 32 vCPUs (AMD EPYC).", "HSE06 bands of the undoped cell in VASP (28 atoms): 2,366 s on 32 vCPUs (AMD EPYC).", "HSE06 bands of the undoped cell with carriers in a uniform background in VASP (28 atoms): 2,464 s on 32 vCPUs (AMD EPYC)."]}